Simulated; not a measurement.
{"formula": "Y2NiZnSi2", "space_group": "Pmm2", "property": "orbital make-up of the electronic states", "method": {"name": "r²SCAN, with Löwdin's projections of the states", "program": "our DFT code", "known_error": "In our tests on 61 crystals, our DFT code and VASP agreed within 0.05 eV on a centre and 1 point on a share nine times in ten, but another choice of orbitals often changes a share by 10 to 60% of itself, and typically moves a centre by 0.1 eV, or by 0.3 for an early metal's d and 0.7 for a metal's p."}, "notes": ["Our DFT code projects the states on free atoms' orbitals, made orthogonal by Löwdin's method, and our own script averages over energy, so counts and shares are approximate.", "A shell's centre is the mean energy of the middle 80% of its filled states, over all its element's atoms, and its marks are the means around their 10% and 90% points. Its count includes its share of the bonds, so a formally empty shell has one too.", "In our tests against measurement (in arXiv:1505.05245 and arXiv:2007.11150), r²SCAN put the d states of Zn and Cd 1.6 to 3.2 eV too high.", "Energies are from the Fermi level, and states are counted down to −12 eV, or −17 for Y 4d, Zn 3d and Si 3p. A shell may have gaps between its marks, so its centre is a mean and needn't be a level. Weight in a distant band can pull a mark far out, and the centre too.", "Densities of states are of both spins, and are converged to about 5%, except beside narrow peaks and in dips. Those at the Fermi level are averaged over about 0.1 eV, so beside a steep edge they take in its tail.", "The rest of the states lies in shells that aren't named, such as most elements' outer s, or in no orbital, as between the atoms. Most metals' empty p shells aren't projected on, so their neighbours' counts and shares take in part of that weight.", "The d shell of Y is wide enough to take in part of the neighbours' states, so its weight in the filled states and at the Fermi level can be too high."], "structure": {"cell": {"a": 4.075, "b": 4, "c": 6.975}, "sites": [["Y", "1a", 0, 0, 0], ["Y", "1b", 0, 0.5, 0.4826], ["Ni", "1c", 0.5, 0, 0.3197], ["Zn", "1d", 0.5, 0.5, 0.825], ["Si", "1c", 0.5, 0, 0.6429], ["Si", "1d", 0.5, 0.5, 0.1663]], "relaxed_in": "r²SCAN", "starting_structure": "a calculated one, made by putting other elements into a structure from the Materials Project or the Crystallography Open Database and relaxing it with the learned potential PET-OMat"}, "values": {"filled_shells": {"Y 4d": {"electrons_per_atom": 2.1, "centre_eV": -2.26, "lower_mark_eV": -7.0, "upper_mark_eV": -0.3}, "Ni 3d": {"electrons_per_atom": 8.9, "centre_eV": -1.99, "lower_mark_eV": -3.1, "upper_mark_eV": -0.8}, "Zn 3d": {"electrons_per_atom": 9.9, "centre_eV": -7.53, "lower_mark_eV": -8.1, "upper_mark_eV": -7.2}, "Si 3p": {"electrons_per_atom": 3.4, "centre_eV": -2.59, "lower_mark_eV": -5.2, "upper_mark_eV": -0.6}}, "states_at_the_fermi_level_per_eV_per_atom": 0.52, "mean_states_per_eV_per_atom_in_ranges_from_the_fermi_level": {"−1.5 to 0 eV": 0.77, "−0.3 to 0 eV": 0.58, "0 to 0.3 eV": 0.48, "0 to 1.5 eV": 0.41}, "shares_at_the_fermi_level_percent": {"Y 4d": 47, "Si 3p": 21, "Ni 3d": 18, "the rest": 13}, "states_at_the_fermi_level_per_eV_per_atom_of_its_element": {"Y 4d": 0.73, "Ni 3d": 0.56, "Zn 3d": 0.015, "Si 3p": 0.33}}, "ground_state": {"method": "r²SCAN", "program": "our DFT code", "energy_above_hull_meV_per_atom": 7, "magnetic_order": "none"}, "notes_on_the_results": {"notes": ["Within 1.5 eV of the Fermi level the density of states, per eV and atom and averaged over about 0.1 eV, is highest (1.14) at −1.45 eV. Within 1.5 eV of the Fermi level it is lowest (0.23) at the upper end of that range."]}, "run_times": {"this_property": ["Our DFT code, r²SCAN single point with density of states (6 atoms, 405 k-points, 2,720-point k-mesh for the density of states): 27 s on 16 vCPUs (AMD EPYC)."]}}